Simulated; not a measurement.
{"formula": "CoCrO4", "space_group": "Cmcm", "property": "relaxed structure and formation energy", "method": {"name": "r²SCAN+U (U = 2.3 eV on Co and 1 eV on Cr)", "program": "dft", "known_error": "On oxides and halides with a U in our tests, it missed measured formation enthalpies by 0.03 eV per atom and volumes by 1% on average. Its competing phases and elements may have used any of our builds. Put on one zero, their energies agreed within 0.13 meV per atom in nine of ten, but about one magnetic run in fifty ended in another state."}, "notes": ["A learned potential took the relaxation's first steps, and DFT finished it. No distortion of lower symmetry was looked for, except any that an order of spins or orbitals brings, so the crystal may be unstable against one.", "The hull is built from a list of measured and predicted phases of these elements, in the same method. Most of those were relaxed by a learned potential and then loosely by DFT, which in a few left the potential's cell as it was.", "The energies of the metals with a U, and of O₂, F₂ and Cl₂, each have a shift that is fitted to measured formation enthalpies.", "A label such as O1 counts that element's sites, in the structure's order.", "The formation energy is relative to Co's fitted energy, Cr's fitted energy and O₂'s fitted energy.", "Its gap is called direct or indirect in the zone of the magnetic cell, which is twice as large as the crystal's primitive cell and folds its bands.", "In our tests on oxides, the gap in r²SCAN with a U missed measured ones by 0.5 eV on average, and was about as often too wide as too narrow.", "r²SCAN+U can choose the wrong magnetic order, or give one to a crystal that really has none."], "caution": "Some of these results are doubtful; see the notes after them.", "structure": {"cell": {"a": 5.504, "b": 8.242, "c": 6.291}, "sites": [["Co", "4a", 0, 0, 0], ["Cr", "4c", 0, 0.359, 0.25], ["O", "8f", 0, 0.2455, 0.0418], ["O", "8g", 0.2527, 0.4753, 0.25]], "relaxed_in": "r²SCAN+U (U = 2.3 eV on Co and 1 eV on Cr)", "before_relaxation": {"source": "a measured one from the Crystallography Open Database", "space_group": "Cmcm", "cell": {"a": 5.524, "b": 8.308, "c": 6.234}, "sites": [["Co", "4a", 0, 0, 0], ["Cr", "4c", 0, 0.357, 0.25], ["O", "8f", 0, 0.24, 0.033], ["O", "8g", 0.25, 0.472, 0.25]]}}, "values": {"formation_energy_eV_per_atom": -1.587, "energy_above_hull_meV_per_atom": 0, "band_gap_eV": 1.77, "gap_is_direct": true, "least_direct_gap_eV": 1.77, "density_g_per_cm3": 4.07, "volume_Å3_per_atom": 11.89, "magnetic_order": "antiferromagnetic", "kind_of_order_is_decided_in_this_method": true, "net_moment_μB_per_formula_unit": 0.0, "dimensions_of_bonding": 3, "is_polar": false, "nearest_neighbours_Å": {"Cr–O": 1.61, "Co–O": 2.04}, "neighbours": {"Co": "6 O (2 at 2.04 and 4 at 2.09 Å) [CoO₆ octahedron, angles 81 to 99°]", "Cr": "4 O (2 at 1.61 and 2 at 1.69 Å) [CrO₄ tetrahedron]", "O1": "1 Cr at 1.61 Å and 1 Co at 2.04 Å (Cr–O–Co 133°)", "O2": "1 Cr at 1.69 Å and 2 Co at 2.09 Å"}, "shortest_distances_of_other_pairs_Å": {"Co–Co": 3.15, "Co–Cr": 3.35, "Cr–Cr": 3.91}, "lowest_mixture_of_other_formulas": [{"formula": "Cr5O12", "space_group": "Pbcn", "share_of_atoms": 0.567, "formation_energy_eV_per_atom": -1.84, "structure_is_from": "the Materials Project"}, {"formula": "Co3O4", "space_group": "Fd-3m", "share_of_atoms": 0.389, "formation_energy_eV_per_atom": -1.309, "structure_is_from": "the Materials Project"}, {"formula": "O2", "share_of_atoms": 0.044}], "energy_above_that_mixture_meV_per_atom": -36}, "measured": ["Measured at an unlisted temperature: a = 5.524 Å, b = 8.308 Å and c = 6.234 Å (Bulletin de la Societe Francaise de Mineralogie et de Cristallographie 92, 264, 1969; COD 1008104). The relaxed volume is 0.2% smaller. In the measured cell, the relaxed fractional coordinates put every atom within 0.08 Å of its measured place.", "Measured on CoCrO4 (phase not stated): density 4 g/cm³ (298 K).", "Measured: volume 11.92 Å³/atom (diffraction)."], "notes_on_the_results": {"notes": ["Through its 6 O, Co shares edges with 2 Co, and corners with 6 Cr. Through its 4 O, Cr shares corners with 6 Co.", "Another structure of this formula, one built by analogy with a form of CrIrO₄, in space group Cmmm, lies 105 meV per atom above the crystal.", "Occupations of the d shells' natural orbitals, out of 1 for each spin, with U = 2.3 eV on Co and 1 eV on Cr: Co, majority 1.00, 0.99 × 2, 0.98, 0.97 and minority 0.98, 0.97, 0.12, 0.11, 0.04; Cr, 0.45, 0.44, 0.43 × 2, 0.41 in both spins.", "The electrons with a U may settle in several states, and this is the lowest that a search found in this cell."]}, "run_times": {"relaxation_and_ground_state": ["r²SCAN+U single point, 20 runs: from 7 s (12 atoms, 60 k-points, light settings) to 2.5 min (24 atoms, 144 k-points, spin-polarised) on 4 vCPUs, summing to 8.6 min.", "r²SCAN+U search for the lowest filling of the orbitals, 2 runs (spin-polarised, light settings): 15 s (24 atoms, 12 k-points) and 3.0 min (12 atoms, 3×3×3 k-mesh) on 4 vCPUs.", "r²SCAN+U relaxation, 3 runs (12 atoms): from 15 s (320 k-points, 4 steps) to 26 s (60 k-points, 8 steps) on 4 vCPUs, summing to 57 s.", "r²SCAN+U relaxation (24 atoms, 144 k-points, spin-polarised, 5 steps): 5 s on one H100 GPU.", "r²SCAN+U single point with band energies, 2 runs (24 atoms, 144 k-points, spin-polarised): 73 s (bands at 97 k-points) and 82 s (bands at 32 k-points) on 4 vCPUs (Intel Xeon 6975P-C).", "Together these used 62 vCPU-minutes and 5 s of an H100."]}}